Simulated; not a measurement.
{"material": "amorphous Nb₀.₈Si₀.₂O₂.₄ on 4H-SiC", "family": "amorphous insulators on GaN and silicon carbide", "design": {"channel": "4H-SiC", "host": "Nb", "guest": "Si", "share": 0.2, "nitrogen": 0}, "what": "one cell of amorphous Nb₀.₈Si₀.₂O₂.₄", "formula": "Nb24O72Si6", "method": "Quenched from the melt with the learned potential PET-MAD, which also gave the vibrations, and relaxed with its cell in r²SCAN (our DFT code). The gap with vibrations is from one snapshot, so its difference from the gap at rest is noisy. A gap is at Γ. It passes over one filled level for every 20 anions, and up to as many empty ones that are spread over fewer than ten atoms. The number of empty levels that are passed over is 0 in r²SCAN, 0 in HSE06, and in dielectric-dependent PBE0 0 at rest and 1 in the snapshot. So those four gaps may not all end on the same level. With no empty level passed over in each, and the same filled ones, the gaps would be 3.60, 4.63, 5.63 and 5.13 eV. Our DFT code is version 0.2.0, and VASP is version 6.6.1, in our patched build r10. PET-MAD gives forces in two ways, as the gradient of its energy and by a quicker direct prediction, which needn't agree with it. This cell was quenched with the gradient, and the glasses in the method's own check against measurements with the direct forces. The optical permittivity is from r²SCAN in VASP.", "check_against_measurements": {"summary": "Barriers for holes were compared with 18 photoemission values from three groups, mostly of simple oxides on GaN. A change of insulator within one group's values was 0.63 eV off, against 1.03 eV for predicting no change, but among the metal oxides alone it was hardly better than predicting no change. Barriers for electrons failed the same check (1.6 eV off, no better than no change), and oxynitrides, the interface's own dipole and the other properties are unchecked.", "properties": {"barrier for holes": {"bar": "missed, with an error in a change of 0.63 eV, where 0.5 was allowed and predicting no change gives 1.03", "least_change_taken_as_resolved": "0.65 eV"}}, "failed": {"barrier for electrons": "an error in a change of 1.63 eV, against a bar of 0.50 and 1.60 for predicting no change"}}, "known_limit": "Against 12 measured cases on GaN and SiC, ten of this method's conduction edges were within about 0.8 eV, as often high as low. MgO's was about 3 eV too low, and that of an oxide of Al and Ti 1.5 eV too high. So a change in the barrier for electrons between insulators was no better than predicting none.", "caveats": ["By our own rule, a cell is partly crystallised if its cations' strongest Bragg peak is over half a perfect crystal's. Glassy ones have 0.15 to 0.4 of it, and some lie between.", "The hybrid's gaps of these glasses can miss those of real films by about 2 eV either way. Silica's is 9.9 eV against a measured 8.9 (Afanas'ev and Stesmans, 2000), and MgO's barriers on GaN are 2.3 eV for holes and 0.1 for electrons, against a measured 1.2 and 2.8 (Supardan and colleagues, 2019)."], "quench_ps": 14.1, "partly_crystallised": false, "density_g_cm3": 3.579, "optical_permittivity_zz": 3.641, "gap_ev": {"r2scan": 3.599, "hse06": 4.633, "dielectric_dependent_pbe0": 5.626, "dielectric_dependent_pbe0_with_vibrations": 5.445}, "cations": {"Nb": {"anions_around": 5.292, "median_bond_angstrom": 1.929}, "Si": {"anions_around": 4.0, "median_bond_angstrom": 1.62}}, "largest_force_left_ev_angstrom": 0.045, "structure_from_learned_potential": {"lattice_angstrom": [[11.857, 0.0, 0.0], [0.0, 11.857, 0.0], [0.0, 0.0, 11.857]], "sites_fractional": [["Nb", 0.8144, 0.5172, 0.3153], ["O", 0.2103, 0.1894, 0.3668], ["Nb", 0.6085, 0.4166, 0.6334], ["O", 0.0438, 0.4595, 0.5598], ["Si", 0.5396, 0.2455, 0.0151], ["O", 0.9475, 0.5582, 0.3846], ["O", 0.4687, 0.6849, 0.0773], ["Nb", 0.018, 0.9065, 0.317], ["O", 0.3247, 0.9998, 0.3964], ["O", 0.2698, 0.5815, 0.1398], ["O", 0.9281, 0.0744, 0.7418], ["Nb", 0.7698, 0.2557, 0.1816], ["O", 0.4102, 0.7942, 0.6649], ["O", 0.2923, 0.9962, 0.882], ["O", 0.3769, 0.7714, 0.2731], ["Nb", 0.7934, 0.7956, 0.4841], ["Si", 0.2397, 0.0291, 0.004], ["Nb", 0.6317, 0.0149, 0.1665], ["Nb", 0.3276, 0.9191, 0.7421], ["Nb", 0.8144, 0.749, 0.1782], ["O", 0.8117, 0.2336, 0.8361], ["O", 0.0155, 0.5412, 0.0792], ["O", 0.4521, 0.3727, 0.7509], ["O", 0.5599, 0.3779, 0.0017], ["O", 0.5203, 0.511, 0.2103], ["O", 0.2535, 0.327, 0.1718], ["O", 0.9964, 0.2872, 0.7263], ["O", 0.3035, 0.3664, 0.9493], ["O", 0.4305, 0.2767, 0.339], ["Nb", 0.0403, 0.6362, 0.5004], ["O", 0.7733, 0.7115, 0.3425], ["O", 0.5023, 0.9858, 0.2396], ["Si", 0.94, 0.194, 0.8077], ["Nb", 0.2059, 0.0766, 0.4863], ["O", 0.7409, 0.4297, 0.5788], ["O", 0.8438, 0.365, 0.2791], ["O", 0.4827, 0.9693, 0.7702], ["Nb", 0.3305, 0.9209, 0.2582], ["Nb", 0.9743, 0.0629, 0.0387], ["O", 0.7345, 0.8399, 0.8291], ["Nb", 0.6651, 0.1979, 0.7831], ["O", 0.6346, 0.7854, 0.5344], ["O", 0.8459, 0.5102, 0.9035], ["Nb", 0.5149, 0.7011, 0.5939], ["O", 0.0714, 0.6628, 0.8705], ["O", 0.0822, 0.9986, 0.448], ["O", 0.626, 0.5925, 0.9518], ["O", 0.8591, 0.73, 0.0243], ["O", 0.6322, 0.3126, 0.2728], ["Nb", 0.9532, 0.6098, 0.9692], ["O", 0.443, 0.6436, 0.4692], ["O", 0.7636, 0.3621, 0.0618], ["O", 0.8724, 0.9857, 0.9624], ["O", 0.0068, 0.1755, 0.9244], ["O", 0.342, 0.5469, 0.6595], ["Si", 0.2966, 0.2754, 0.0512], ["O", 0.4091, 0.5807, 0.8861], ["O", 0.2768, 0.0047, 0.6246], ["O", 0.728, 0.1029, 0.2528], ["Nb", 0.3452, 0.4508, 0.8142], ["Nb", 0.5981, 0.9149, 0.8649], ["O", 0.1121, 0.9809, 0.0128], ["O", 0.894, 0.1833, 0.1214], ["O", 0.6193, 0.2422, 0.6437], ["O", 0.9569, 0.7854, 0.2198], ["O", 0.3585, 0.4849, 0.3355], ["O", 0.2233, 0.165, 0.0185], ["O", 0.6353, 0.177, 0.0872], ["Nb", 0.6985, 0.4516, 0.9425], ["O", 0.6729, 0.5066, 0.3828], ["Nb", 0.1116, 0.345, 0.6322], ["Nb", 0.5421, 0.4184, 0.3348], ["O", 0.2508, 0.378, 0.4923], ["Nb", 0.3264, 0.524, 0.5074], ["O", 0.3159, 0.9789, 0.1069], ["Nb", 0.2887, 0.3227, 0.3298], ["O", 0.6989, 0.0412, 0.7834], ["O", 0.1766, 0.891, 0.267], ["O", 0.0537, 0.7646, 0.4207], ["Si", 0.5038, 0.6562, 0.9498], ["O", 0.4211, 0.2219, 0.0747], ["O", 0.8741, 0.9052, 0.3995], ["Si", 0.0852, 0.7507, 0.7668], ["O", 0.0764, 0.6817, 0.6506], ["O", 0.5787, 0.5816, 0.6716], ["O", 0.1999, 0.6037, 0.4691], ["O", 0.5926, 0.9756, 0.0064], ["O", 0.1527, 0.1947, 0.5799], ["O", 0.2045, 0.8177, 0.7694], ["O", 0.5028, 0.424, 0.5056], ["Nb", 0.852, 0.933, 0.7619], ["O", 0.7903, 0.5839, 0.1734], ["O", 0.9863, 0.0072, 0.2042], ["Nb", 0.3913, 0.6203, 0.2051], ["O", 0.6659, 0.3866, 0.8027], ["O", 0.52, 0.7756, 0.8843], ["O", 0.2025, 0.4036, 0.7435], ["O", 0.9801, 0.84, 0.7773], ["O", 0.8766, 0.6888, 0.5503], ["O", 0.5462, 0.1923, 0.8873], ["O", 0.7153, 0.8739, 0.1716], ["O", 0.8145, 0.9048, 0.6175]]}, "structure_after_r2scan": {"lattice_angstrom": [[12.186, -0.059, 0.241], [-0.059, 11.679, 0.205], [0.241, 0.205, 11.581]], "sites_fractional": [["Nb", 0.8001, 0.5004, 0.3513], ["O", 0.1998, 0.1969, 0.3686], ["Nb", 0.6091, 0.4189, 0.6081], ["O", 0.055, 0.4706, 0.5722], ["Si", 0.5437, 0.2342, 0.008], ["O", 0.9325, 0.5432, 0.4097], ["O", 0.4788, 0.6922, 0.0548], ["Nb", 0.0177, 0.9073, 0.3281], ["O", 0.3144, 0.0007, 0.3929], ["O", 0.2694, 0.5893, 0.1077], ["O", 0.9305, 0.082, 0.7541], ["Nb", 0.7566, 0.251, 0.1882], ["O", 0.4054, 0.7984, 0.664], ["O", 0.2909, 0.0066, 0.8801], ["O", 0.3663, 0.7614, 0.2617], ["Nb", 0.7962, 0.7965, 0.5033], ["Si", 0.2353, 0.035, 0.0049], ["Nb", 0.6249, 0.9995, 0.1685], ["Nb", 0.3308, 0.9251, 0.7438], ["Nb", 0.8148, 0.7412, 0.1909], ["O", 0.8085, 0.2377, 0.8447], ["O", 0.0127, 0.5152, 0.0849], ["O", 0.4635, 0.3697, 0.7306], ["O", 0.5736, 0.3666, 0.986], ["O", 0.4885, 0.488, 0.1695], ["O", 0.262, 0.3355, 0.1682], ["O", 0.9972, 0.2989, 0.7349], ["O", 0.3223, 0.3677, 0.9427], ["O", 0.4126, 0.28, 0.3442], ["Nb", 0.025, 0.633, 0.5172], ["O", 0.7771, 0.7124, 0.3648], ["O", 0.4943, 0.9707, 0.2407], ["Si", 0.9371, 0.2025, 0.8186], ["Nb", 0.2035, 0.0765, 0.4887], ["O", 0.7311, 0.4549, 0.5191], ["O", 0.8196, 0.3496, 0.3022], ["O", 0.4827, 0.9706, 0.7692], ["Nb", 0.323, 0.9142, 0.2566], ["Nb", 0.9735, 0.0671, 0.0511], ["O", 0.7446, 0.8477, 0.8573], ["Nb", 0.6731, 0.2034, 0.7725], ["O", 0.6381, 0.7946, 0.551], ["O", 0.8562, 0.5002, 0.8982], ["Nb", 0.5131, 0.7064, 0.5986], ["O", 0.0788, 0.6562, 0.8799], ["O", 0.0845, 0.9909, 0.4629], ["O", 0.6408, 0.5867, 0.9418], ["O", 0.8664, 0.712, 0.0356], ["O", 0.6128, 0.3043, 0.2632], ["Nb", 0.9579, 0.5943, 0.9757], ["O", 0.4468, 0.6583, 0.4695], ["O", 0.761, 0.363, 0.0668], ["O", 0.8773, 0.9855, 0.9768], ["O", 0.0018, 0.1883, 0.9367], ["O", 0.3424, 0.5547, 0.656], ["Si", 0.3069, 0.2773, 0.0501], ["O", 0.4332, 0.5724, 0.8714], ["O", 0.2827, 0.0151, 0.6249], ["O", 0.7073, 0.0917, 0.2594], ["Nb", 0.3608, 0.4497, 0.7997], ["Nb", 0.6027, 0.9186, 0.8577], ["O", 0.1101, 0.9891, 0.016], ["O", 0.8802, 0.1771, 0.1334], ["O", 0.6388, 0.2474, 0.625], ["O", 0.9467, 0.8042, 0.2197], ["O", 0.3543, 0.5018, 0.3308], ["O", 0.2264, 0.1723, 0.0215], ["O", 0.6356, 0.1639, 0.0792], ["Nb", 0.7087, 0.4444, 0.9286], ["O", 0.6383, 0.525, 0.3381], ["Nb", 0.1208, 0.3456, 0.6397], ["Nb", 0.5286, 0.4216, 0.311], ["O", 0.2475, 0.3919, 0.4945], ["Nb", 0.318, 0.5467, 0.4978], ["O", 0.3103, 0.9782, 0.1051], ["Nb", 0.2793, 0.3321, 0.3318], ["O", 0.7023, 0.0432, 0.7754], ["O", 0.173, 0.8852, 0.2749], ["O", 0.0377, 0.7534, 0.4143], ["Si", 0.5231, 0.6521, 0.93], ["O", 0.4253, 0.2167, 0.0716], ["O", 0.8748, 0.9105, 0.4139], ["Si", 0.0908, 0.7552, 0.7784], ["O", 0.0735, 0.6973, 0.656], ["O", 0.5776, 0.5747, 0.6617], ["O", 0.1959, 0.6238, 0.4744], ["O", 0.5803, 0.9623, 0.0048], ["O", 0.1504, 0.1961, 0.5873], ["O", 0.2086, 0.8208, 0.7769], ["O", 0.5046, 0.4229, 0.4949], ["Nb", 0.8633, 0.933, 0.7834], ["O", 0.8068, 0.5746, 0.2034], ["O", 0.0006, 0.0226, 0.2196], ["Nb", 0.386, 0.619, 0.1765], ["O", 0.6771, 0.39, 0.7796], ["O", 0.5438, 0.7649, 0.8455], ["O", 0.2175, 0.3898, 0.7452], ["O", 0.9903, 0.8449, 0.8005], ["O", 0.8733, 0.682, 0.5737], ["O", 0.5506, 0.1867, 0.8747], ["O", 0.707, 0.8585, 0.1753], ["O", 0.8292, 0.898, 0.6382]]}, "run_times": ["r²SCAN and HSE06 on the channel's crystal in our DFT code (8 atoms): 8 s on 16 vCPUs (Intel Xeon).", "melt and quench of the insulator on the channel with PET-MAD, 10 runs (282 atoms): 1,408 to 6,523 s each on 16 vCPUs (AMD EPYC).", "r²SCAN relaxation of the stack in our DFT code, 10 runs (378 atoms): 264 to 439 s each on 16 vCPUs (AMD EPYC, Intel Xeon).", "melt, quench and vibrations of the glass with PET-MAD, on its energy's gradient, 6 runs (102 atoms): 3,851 to 4,042 s each on 4 vCPUs (AMD EPYC).", "r²SCAN relaxation of the glass in our DFT code, 6 runs (102 atoms): 176 to 1,251 s each on 16 vCPUs (AMD EPYC, Intel Xeon).", "levels of the glass in our DFT code, once with HSE06 and twice with dielectric-dependent PBE0, 6 runs (102 atoms): 224 to 452 s each on 16 vCPUs (AMD EPYC, Intel Xeon)."]}